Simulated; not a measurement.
{"material": "Co₂Si on 3C-SiC(001)", "family": "contacts to silicon carbide", "design": {"semiconductor": "3C-SiC", "face": "(001)", "contact": "Co2Si"}, "name": "Co₂Si on 3C-SiC(001)", "semiconductor": "3C-SiC", "semiconductor_face": "(001)", "contact": "Co2Si", "contact_structure": "Co₂Si type", "contact_space_group": "Pnma", "spin": "collinear, started from parallel moments", "terminating_element": null, "segregated_element": null, "method": "Periodic cells of alternating semiconductor and contact, each with two interfaces and its own orientation of the contact, which takes the strain. The learned potential PET-MAD chose each cell's endings and arrangement. Our DFT code then relaxed all but the semiconductor's middle in r²SCAN (PAW, 480 eV). A barrier joins r²SCAN's Fermi level to the bulk's HSE06 band edges through the electrostatic potential in that middle, with spin–orbit coupling in the valence edge. It and the interface energy are means of the cell's two interfaces. The interface energy is against the bulk semiconductor and the strained contact, whose strain energy is r²SCAN's, at the chemical potentials given, which are in the middle of any range that is left free, and against the pure element for any added atoms. What any stress in that crystal adds to their difference is taken out. The comparison with measurements doesn't test that strain energy. The interface energy with no reservoir has each cell at the potentials that favour it least, of those that the two crystals allow. A relaxation has settled once its forces are under 0.12 eV/Å and the next step promises under 0.03 eV, or once they are under 0.35 eV/Å and two steps have gained under 0.03 eV.", "check_against_measurements": {"summary": "This method failed its comparison with measurements on such contacts. Against 8 published barriers of cleanly laid or reacted contacts on bare 6H-SiC, it was 0.39 eV off (root mean square), and 0.18 eV too high on average. Seven more, on oxygen-covered 3C-SiC, were 0.71 eV too low. Over all 15, the difference between two contacts was 0.51 eV off, which is worse than the 0.41 eV of predicting none, and had the right sign in only 12 of 23 pairs that differ by 0.2 eV or more. Most compounds, and interface energies, are unchecked. The calculated gaps are 0.11 to 0.14 eV under the measured ones in Hara's thesis (Kyoto University). So these values are this method's, and aren't known to be a real contact's.", "properties": {}}, "notes": ["every interface is clean and at 0 K; the search lets the outer 3 to 4 Å of each crystal mix, which for a reactive metal can take up most or all of the contact, as that may be only 11 Å thick", "the search is short and can miss the lowest arrangement, and the barriers have no image lowering or band bending", "the k-mesh is shifted to leave out the zone's centre, so states at a band's very edge aren't sampled; a negative barrier means that the Fermi level lies in the band, and its size is rough", "VASP supplied the band edges' small steps from the k-mesh to the true extrema, and the spin–orbit shift"], "electron_barrier_eV": 0.48, "hole_barrier_eV": 1.74, "hse06_band_gap_eV": 2.22, "interface_energy_J_per_m2": 1.98, "interface_energy_with_no_reservoir_J_per_m2": 2.35, "values_are": "means over the cells", "cells_without_a_result": 0, "barrier_standard_error_eV": 0.19, "barrier_standard_error_is": "from the 0.27 eV by which such a contact's cells usually scatter", "chemical_potentials_against_the_elements_eV": {"Si": -0.36, "C": -0.36, "Co": -0.32}, "cells": [{"contact_face": "(001)", "contact_strains_percent": [4.7, 0.7], "area_angstrom2": 75.8, "formula": "C72Co76Si120", "electron_barrier_eV": 0.51, "hole_barrier_eV": 1.71, "interface_energy_J_per_m2": 2.0, "rough_electron_barriers_at_the_semiconductors_upper_and_lower_faces_from_the_field_in_its_middle_eV": [0.43, 0.59], "k_mesh": [4, 2, 1], "largest_force_eV_per_angstrom": 0.182, "relaxation_settled": true, "thickest_mixed_layer_angstrom": 0.0, "contact_atoms": 116, "contact_atoms_over_3.6_angstrom_from_the_semiconductors": 81, "structure_from_the_learned_potential": {"lattice_angstrom": [[-6.157, 0.0, 0.0], [-3.079, -12.314, 0.0], [1.058, 1.006, 38.07]], "species": ["Co", "Co", "Co", "Co", "Co", "Co", "Co", "Co", "Si", "Si", "Si", "Si", "Co", "Co", "Si", "Si", "Co", "Si", "Co", "Co", "Co", "Co", "Co", "Si", "Si", "Si", "Si", "Si", "Si", "Si", "Si", "Si", "C", "C", "C", "C", "C", "C", "C", "C", "Si", "Si", "Si", "Si", "Si", "Si", "Si", "Si", "C", "C", "C", "C", "C", "C", "C", "C", "Si", "Si", "Si", "Si", "Si", "Si", "Si", "Si", "C", "C", "C", "C", "C", "C", "C", "C", "Si", "Si", "Si", "Si", "Si", "Si", "Si", "Si", "C", "C", "C", "C", "C", "C", "C", "C", "Si", "Si", "Si", "Si", "Si", "Si", "Si", "Si", "C", "C", "C", "C", "C", "C", "C", "C", "Si", "Si", "Si", "Si", "Si", "Si", "Si", "Si", "C", "C", "C", "C", "C", "C", "C", "C", "Si", "Si", "Si", "Si", "Si", "Si", "Si", "Si", "C", "C", "C", "C", "C", "C", "C", "C", "Si", "Si", "Si", "Si", "Si", "Si", "Si", "Si", "C", "C", "C", "C", "C", "C", "C", "C", "Si", "Si", "Si", "Si", "Si", "Si", "Si", "Si", "C", "C", "C", "C", "C", "C", "C", "C", "Si", "Si", "Si", "Si", "Si", "Si", "Si", "Si", "Co", "Co", "Co", "Co", "Si", "Co", "Si", "Si", "Co", "Co", "Si", "Co", "Co", "Co", "Co", "Co", "Si", "Si", "Si", "Si", "Co", "Co", "Co", "Co", "Co", "Co", "Co", "Co", "Si", "Si", "Si", "Si", "Co", "Co", "Co", "Co", "Co", "Co", "Co", "Co", "Si", "Si", "Si", "Si", "Co", "Co", "Co", "Co", "Co", "Co", "Co", "Co", "Si", "Si", "Si", "Si", "Co", "Co", "Co", "Co", "Co", "Co", "Co", "Co", "Si", "Si", "Si", "Si", "Co", "Co", "Co", "Co", "Co", "Co", "Co", "Co", "Si", "Si", "Si", "Si", "Co", "Co", "Co", "Co", "Co", "Co", "Co", "Co", "Si", "Si", "Si", "Si"], "cartesian_positions_angstrom": [[-6.517, -9.993, -14.521], [-4.955, -4.008, -14.547], [-2.693, -6.901, -14.53], [-1.207, -0.837, -14.38], [-3.159, -2.34, -14.362], [-6.846, -5.441, -14.342], [-4.636, -8.353, -14.181], [-8.418, -11.544, -14.06], [-3.171, 0.001, -13.316], [-1.248, -3.106, -13.327], [-2.552, -9.369, -13.3], [-4.81, -6.138, -13.351], [-4.499, -10.744, -12.934], [-7.07, -7.892, -12.912], [-4.613, -2.721, -12.694], [-1.688, -5.865, -12.527], [-3.425, -4.598, -12.19], [-5.255, -8.78, -12.166], [-6.827, -10.501, -12.148], [-6.023, -4.474, -12.163], [-3.294, -7.484, -12.128], [-2.725, -1.79, -12.073], [-6.279, -1.49, -12.039], [-8.93, -11.65, -11.922], [-4.833, -10.803, -10.489], [-7.863, -7.696, -10.484], [-1.531, -4.562, -10.457], [-4.531, -1.537, -10.445], [-4.67, -4.586, -10.356], [-1.508, -1.535, -10.289], [-4.384, -7.669, -10.239], [-7.575, -10.787, -10.17], [-1.543, -6.149, -9.343], [-4.626, -9.264, -9.287], [-4.635, -12.282, -9.261], [-7.724, -9.187, -9.261], [-4.605, -3.056, -9.258], [-4.641, -6.132, -9.248], [-1.527, -3.091, -9.241], [-4.584, -0.04, -9.204], [-6.187, -6.149, -8.197], [-3.065, -6.139, -8.19], [-0.002, 0.003, -8.177], [-6.163, -9.212, -8.179], [-6.142, -3.077, -8.172], [-3.073, -3.076, -8.173], [-3.094, -9.244, -8.166], [-3.061, -0.009, -8.132], [-3.09, -7.688, -7.096], [-6.166, -7.683, -7.093], [-6.158, -4.622, -7.089], [-6.164, -1.536, -7.084], [-3.074, -4.617, -7.086], [-3.074, -10.776, -7.08], [-6.159, -10.757, -7.081], [-3.065, -1.548, -7.063], [-7.704, -7.694, -5.995], [-4.618, -1.54, -5.991], [-4.618, -4.621, -5.996], [-1.536, -4.616, -5.992], [-4.625, -7.686, -5.995], [-7.695, -10.771, -5.985], [-1.533, -1.543, -5.98], [-4.617, -10.769, -5.988], [-7.698, -9.231, -4.901], [-1.541, -6.157, -4.903], [-1.538, -3.081, -4.895], [-4.618, -9.229, -4.904], [-4.619, -6.155, -4.901], [-4.619, -3.08, -4.903], [-4.617, 0.001, -4.901], [-1.539, 0.004, -4.899], [-6.157, -12.314, -3.81], [-6.157, -9.236, -3.81], [-6.157, -6.157, -3.81], [-3.079, -12.314, -3.81], [-3.079, -9.236, -3.81], [-3.079, -6.157, -3.81], [-3.079, -3.079, -3.81], [-6.157, -3.079, -3.81], [-6.157, -10.775, -2.721], [-6.157, -7.696, -2.721], [-6.157, -4.618, -2.721], [-3.079, -10.775, -2.721], [-3.079, -7.696, -2.721], [-3.079, -4.618, -2.721], [-3.079, -1.539, -2.721], [-6.157, -1.539, -2.721], [-1.539, -1.539, -1.633], [-4.618, -10.775, -1.633], [-4.618, -7.696, -1.633], [-4.618, -1.539, -1.633], [-7.696, -10.775, -1.633], [-7.696, -7.696, -1.633], [-1.539, -4.618, -1.633], [-4.618, -4.618, -1.633], [-1.539, 0.0, -0.544], [-4.618, -9.236, -0.544], [-4.618, -6.157, -0.544], [-4.618, 0.0, -0.544], [-7.696, -9.236, -0.544], [-1.539, -6.157, -0.544], [-1.539, -3.079, -0.544], [-4.618, -3.079, -0.544], [-6.157, -3.079, 0.544], [-3.079, -12.314, 0.544], [-3.079, -9.236, 0.544], [-3.079, -3.079, 0.544], [-6.157, -12.314, 0.544], [-6.157, -9.236, 0.544], [-6.157, -6.157, 0.544], [-3.079, -6.157, 0.544], [-6.157, -1.539, 1.633], [-3.079, -10.775, 1.633], [-3.079, -7.696, 1.633], [-3.079, -1.539, 1.633], [-6.157, -10.775, 1.633], [-6.157, -7.696, 1.633], [-6.157, -4.618, 1.633], [-3.079, -4.618, 1.633], [-4.618, -4.618, 2.721], [-4.618, -1.539, 2.721], [-7.696, -10.775, 2.721], [-1.539, -4.618, 2.721], [-1.539, -1.539, 2.721], [-4.618, -10.775, 2.721], [-4.618, -7.696, 2.721], [-7.696, -7.696, 2.721], [-4.618, -3.079, 3.81], [-7.696, -12.314, 3.81], [-7.696, -9.236, 3.81], [-1.539, -3.079, 3.81], [-4.618, -12.314, 3.81], [-4.618, -9.236, 3.81], [-4.618, -6.157, 3.81], [-1.539, -6.157, 3.81], [-3.072, -6.169, 4.893], [-3.072, -3.066, 4.89], [-6.159, -12.311, 4.908], [-6.153, -6.164, 4.89], [-6.158, -3.072, 4.883], [-3.083, -12.306, 4.909], [-3.084, -9.245, 4.906], [-6.16, -9.252, 4.904], [-3.06, -4.616, 5.951], [-6.131, -4.61, 5.956], [-6.167, -7.714, 5.981], [-6.16, -1.541, 5.983], [-3.058, -7.716, 6.002], [-3.072, -1.527, 6.004], [-6.177, -10.786, 6.032], [-3.12, -10.767, 6.033], [-1.518, -4.638, 7.009], [-4.626, -7.702, 7.043], [-4.581, -4.591, 7.033], [-4.63, -1.551, 7.071], [-1.522, -1.529, 7.095], [-7.732, -10.767, 7.114], [-7.671, -7.718, 7.113], [-4.658, -10.778, 7.17], [-4.616, -6.13, 8.049], [-1.492, -3.122, 8.072], [-7.652, -6.138, 8.143], [-4.741, -0.029, 8.123], [-4.669, -9.206, 8.192], [-4.537, -3.063, 8.197], [-7.693, -9.25, 8.302], [-1.564, -0.025, 8.318], [-3.084, -6.266, 9.081], [-6.142, -3.281, 9.161], [-6.365, -12.253, 9.225], [-6.086, -6.048, 9.26], [-3.161, -9.111, 9.298], [-2.927, -3.044, 9.301], [-6.055, -8.89, 9.465], [-2.998, -12.166, 9.552], [-1.775, -1.178, 10.24], [-7.408, -10.49, 10.266], [-3.572, -7.507, 10.753], [-5.746, -4.521, 10.895], [-3.607, -5.098, 11.157], [-6.005, -7.197, 11.179], [-6.002, -2.128, 11.271], [-5.397, -11.418, 11.325], [-3.538, -10.058, 11.354], [-4.276, -0.591, 11.327], [-7.826, -8.437, 11.374], [-1.982, -3.577, 11.326], [-6.084, -9.558, 12.305], [-0.562, -0.204, 12.288], [-4.266, -3.123, 12.338], [-2.266, -6.516, 12.439], [-2.509, -1.697, 12.458], [-8.028, -11.081, 12.583], [-6.771, -5.154, 12.678], [-4.379, -8.194, 12.725], [-4.584, -5.755, 13.149], [-6.725, -2.78, 13.31], [-6.01, -11.962, 13.404], [-8.364, -8.932, 13.455], [-4.102, -10.417, 13.817], [-6.408, -7.366, 13.762], [-2.54, -4.32, 13.728], [-4.868, -1.128, 13.776], [-6.16, -9.589, 14.601], [-2.298, -6.514, 14.651], [-4.624, -3.447, 14.537], [-0.789, -0.38, 14.574], [-4.094, -7.954, 14.88], [-6.394, -4.906, 14.844], [-2.592, -1.873, 14.739], [-7.953, -11.047, 14.852], [-5.47, -11.48, 15.743], [-7.767, -8.406, 15.761], [-3.97, -5.355, 15.667], [-6.255, -2.279, 15.689], [-3.417, -9.87, 15.973], [-5.754, -6.813, 15.95], [-1.904, -3.739, 15.896], [-4.177, -0.653, 15.928], [-5.487, -9.054, 16.764], [-1.645, -5.945, 16.756], [-3.951, -2.896, 16.694], [-3.175, -12.14, 16.732], [-3.558, -7.505, 17.223], [-5.856, -4.42, 17.18], [-2.03, -1.338, 17.128], [-7.417, -10.592, 17.226], [-5.362, -11.44, 18.006], [-7.664, -8.365, 18.025], [-3.79, -5.242, 17.947], [-6.129, -2.18, 17.963], [-3.567, -9.991, 18.238], [-5.876, -6.9, 18.206], [-2.01, -3.783, 18.174], [-4.344, -0.728, 18.208], [-6.029, -9.543, 19.141], [-2.18, -6.446, 19.119], [-4.467, -3.33, 19.088], [-0.66, -0.301, 19.123], [-4.243, -8.078, 19.337], [-6.544, -4.972, 19.274], [-2.662, -1.868, 19.254], [-8.095, -11.16, 19.386], [-6.032, -11.992, 20.156], [-8.335, -8.918, 20.155], [-4.49, -5.813, 20.083], [-6.793, -2.75, 20.118], [-4.1, -10.454, 20.631], [-6.39, -7.383, 20.584], [-2.557, -4.291, 20.543], [-4.9, -1.171, 20.608], [-6.188, -9.604, 21.4], [-2.29, -6.543, 21.37], [-4.657, -3.473, 21.331], [-0.816, -0.367, 21.429], [-4.098, -7.999, 21.594], [-6.461, -4.968, 21.526], [-2.667, -1.904, 21.506], [-7.979, -11.091, 21.68], [-5.519, -11.462, 22.536], [-7.791, -8.401, 22.518], [-3.903, -5.362, 22.423], [-6.208, -2.245, 22.503], [-3.427, -9.891, 22.804], [-5.733, -6.792, 22.761], [-1.856, -3.713, 22.747], [-4.245, -0.663, 22.859]]}, "structure_relaxed_in_r2scan": {"lattice_angstrom": [[-6.157, 0.0, 0.0], [-3.079, -12.314, 0.0], [0.992, 1.039, 38.18]], "species": ["Co", "Co", "Co", "Co", "Co", "Co", "Co", "Co", "Si", "Si", "Si", "Si", "Co", "Co", "Si", "Si", "Co", "Si", "Co", "Co", "Co", "Co", "Co", "Si", "Si", "Si", "Si", "Si", "Si", "Si", "Si", "Si", "C", "C", "C", "C", "C", "C", "C", "C", "Si", "Si", "Si", "Si", "Si", "Si", "Si", "Si", "C", "C", "C", "C", "C", "C", "C", "C", "Si", "Si", "Si", "Si", "Si", "Si", "Si", "Si", "C", "C", "C", "C", "C", "C", "C", "C", "Si", "Si", "Si", "Si", "Si", "Si", "Si", "Si", "C", "C", "C", "C", "C", "C", "C", "C", "Si", "Si", "Si", "Si", "Si", "Si", "Si", "Si", "C", "C", "C", "C", "C", "C", "C", "C", "Si", "Si", "Si", "Si", "Si", "Si", "Si", "Si", "C", "C", "C", "C", "C", "C", "C", "C", "Si", "Si", "Si", "Si", "Si", "Si", "Si", "Si", "C", "C", "C", "C", "C", "C", "C", "C", "Si", "Si", "Si", "Si", "Si", "Si", "Si", "Si", "C", "C", "C", "C", "C", "C", "C", "C", "Si", "Si", "Si", "Si", "Si", "Si", "Si", "Si", "C", "C", "C", "C", "C", "C", "C", "C", "Si", "Si", "Si", "Si", "Si", "Si", "Si", "Si", "Co", "Co", "Co", "Co", "Si", "Co", "Si", "Si", "Co", "Co", "Si", "Co", "Co", "Co", "Co", "Co", "Si", "Si", "Si", "Si", "Co", "Co", "Co", "Co", "Co", "Co", "Co", "Co", "Si", "Si", "Si", "Si", "Co", "Co", "Co", "Co", "Co", "Co", "Co", "Co", "Si", "Si", "Si", "Si", "Co", "Co", "Co", "Co", "Co", "Co", "Co", "Co", "Si", "Si", "Si", "Si", "Co", "Co", "Co", "Co", "Co", "Co", "Co", "Co", "Si", "Si", "Si", "Si", "Co", "Co", "Co", "Co", "Co", "Co", "Co", "Co", "Si", "Si", "Si", "Si", "Co", "Co", "Co", "Co", "Co", "Co", "Co", "Co", "Si", "Si", "Si", "Si"], "cartesian_positions_angstrom": [[-6.49, -10.054, -14.528], [-4.912, -4.064, -14.553], [-2.666, -6.976, -14.558], [-1.118, -0.882, -14.399], [-3.117, -2.381, -14.374], [-6.786, -5.552, -14.386], [-4.595, -8.428, -14.237], [-8.408, -11.6, -14.142], [-3.117, -0.04, -13.394], [-1.082, -3.104, -13.395], [-2.512, -9.393, -13.32], [-4.748, -6.174, -13.377], [-4.459, -10.796, -12.891], [-7.05, -7.896, -12.901], [-4.656, -2.721, -12.681], [-1.711, -5.856, -12.536], [-3.449, -4.608, -12.218], [-5.237, -8.797, -12.183], [-6.81, -10.567, -12.195], [-6.026, -4.542, -12.184], [-3.288, -7.52, -12.168], [-2.674, -1.877, -12.141], [-6.306, -1.469, -12.025], [-8.835, -11.671, -11.94], [-4.861, -10.798, -10.46], [-7.861, -7.698, -10.468], [-1.552, -4.576, -10.453], [-4.575, -1.54, -10.437], [-4.653, -4.589, -10.368], [-1.511, -1.533, -10.282], [-4.362, -7.679, -10.252], [-7.488, -10.781, -10.162], [-1.547, -6.151, -9.33], [-4.618, -9.263, -9.277], [-4.636, -12.287, -9.257], [-7.71, -9.19, -9.256], [-4.619, -3.064, -9.26], [-4.64, -6.135, -9.264], [-1.545, -3.092, -9.248], [-4.585, -0.04, -9.208], [-6.185, -6.154, -8.201], [-3.07, -6.144, -8.19], [-0.0, 0.003, -8.176], [-6.153, -9.209, -8.169], [-6.154, -3.082, -8.176], [-3.086, -3.081, -8.174], [-3.085, -9.252, -8.164], [-3.064, -0.015, -8.126], [-3.089, -7.693, -7.096], [-6.163, -7.682, -7.086], [-6.163, -4.624, -7.088], [-6.168, -1.537, -7.083], [-3.081, -4.621, -7.083], [-3.069, -10.779, -7.075], [-6.157, -10.761, -7.077], [-3.069, -1.552, -7.059], [-7.704, -7.695, -5.996], [-4.622, -1.542, -5.99], [-4.623, -4.625, -5.997], [-1.54, -4.62, -5.994], [-4.622, -7.687, -5.994], [-7.692, -10.773, -5.984], [-1.536, -1.545, -5.98], [-4.616, -10.77, -5.987], [-7.698, -9.232, -4.9], [-1.542, -6.159, -4.902], [-1.538, -3.084, -4.896], [-4.617, -9.23, -4.902], [-4.619, -6.156, -4.898], [-4.621, -3.083, -4.903], [-4.617, -0.001, -4.899], [-1.539, 0.002, -4.898], [-6.157, -12.314, -3.81], [-6.157, -9.236, -3.81], [-6.157, -6.157, -3.81], [-3.079, -12.314, -3.81], [-3.079, -9.236, -3.81], [-3.079, -6.157, -3.81], [-3.079, -3.079, -3.81], [-6.157, -3.079, -3.81], [-6.157, -10.775, -2.721], [-6.157, -7.696, -2.721], [-6.157, -4.618, -2.721], [-3.079, -10.775, -2.721], [-3.079, -7.696, -2.721], [-3.079, -4.618, -2.721], [-3.079, -1.539, -2.721], [-6.157, -1.539, -2.721], [-1.539, -1.539, -1.633], [-4.618, -10.775, -1.633], [-4.618, -7.696, -1.633], [-4.618, -1.539, -1.633], [-7.696, -10.775, -1.633], [-7.696, -7.696, -1.633], [-1.539, -4.618, -1.633], [-4.618, -4.618, -1.633], [-1.539, 0.0, -0.544], [-4.618, -9.236, -0.544], [-4.618, -6.157, -0.544], [-4.618, 0.0, -0.544], [-7.696, -9.236, -0.544], [-1.539, -6.157, -0.544], [-1.539, -3.079, -0.544], [-4.618, -3.079, -0.544], [-6.157, -3.079, 0.544], [-3.079, -12.314, 0.544], [-3.079, -9.236, 0.544], [-3.079, -3.079, 0.544], [-6.157, -12.314, 0.544], [-6.157, -9.236, 0.544], [-6.157, -6.157, 0.544], [-3.079, -6.157, 0.544], [-6.157, -1.539, 1.633], [-3.079, -10.775, 1.633], [-3.079, -7.696, 1.633], [-3.079, -1.539, 1.633], [-6.157, -10.775, 1.633], [-6.157, -7.696, 1.633], [-6.157, -4.618, 1.633], [-3.079, -4.618, 1.633], [-4.618, -4.618, 2.721], [-4.618, -1.539, 2.721], [-7.696, -10.775, 2.721], [-1.539, -4.618, 2.721], [-1.539, -1.539, 2.721], [-4.618, -10.775, 2.721], [-4.618, -7.696, 2.721], [-7.696, -7.696, 2.721], [-4.618, -3.079, 3.81], [-7.696, -12.314, 3.81], [-7.696, -9.236, 3.81], [-1.539, -3.079, 3.81], [-4.618, -12.314, 3.81], [-4.618, -9.236, 3.81], [-4.618, -6.157, 3.81], [-1.539, -6.157, 3.81], [-3.075, -6.164, 4.895], [-3.07, -3.067, 4.89], [-6.158, -12.308, 4.91], [-6.152, -6.16, 4.892], [-6.159, -3.072, 4.882], [-3.082, -12.302, 4.91], [-3.085, -9.239, 4.912], [-6.158, -9.246, 4.91], [-3.06, -4.614, 5.95], [-6.128, -4.61, 5.95], [-6.165, -7.704, 5.989], [-6.158, -1.54, 5.97], [-3.063, -7.705, 6.007], [-3.067, -1.528, 5.992], [-6.171, -10.781, 6.033], [-3.12, -10.761, 6.032], [-1.513, -4.629, 7.004], [-4.626, -7.686, 7.061], [-4.584, -4.588, 7.036], [-4.626, -1.554, 7.052], [-1.517, -1.524, 7.082], [-7.731, -10.76, 7.106], [-7.675, -7.699, 7.12], [-4.655, -10.768, 7.182], [-4.617, -6.116, 8.07], [-1.485, -3.113, 8.05], [-7.64, -6.116, 8.153], [-4.736, -0.032, 8.092], [-4.674, -9.19, 8.208], [-4.543, -3.06, 8.184], [-7.705, -9.238, 8.282], [-1.554, -0.019, 8.31], [-3.07, -6.206, 9.1], [-6.149, -3.243, 9.174], [-6.375, -12.272, 9.221], [-6.08, -6.016, 9.29], [-3.159, -9.102, 9.311], [-2.926, -3.015, 9.26], [-6.096, -8.887, 9.465], [-2.955, -12.207, 9.54], [-1.783, -1.182, 10.231], [-7.443, -10.495, 10.29], [-3.636, -7.456, 10.748], [-5.751, -4.48, 10.957], [-3.604, -5.079, 11.212], [-6.046, -7.186, 11.215], [-5.968, -2.101, 11.263], [-5.399, -11.396, 11.291], [-3.559, -9.988, 11.392], [-4.267, -0.547, 11.314], [-7.859, -8.459, 11.384], [-1.941, -3.598, 11.275], [-6.101, -9.57, 12.317], [-0.574, -0.181, 12.242], [-4.226, -3.101, 12.375], [-2.258, -6.555, 12.435], [-2.475, -1.672, 12.404], [-8.049, -11.078, 12.576], [-6.754, -5.216, 12.707], [-4.384, -8.214, 12.734], [-4.566, -5.797, 13.222], [-6.705, -2.841, 13.306], [-6.016, -11.951, 13.422], [-8.361, -8.942, 13.517], [-4.105, -10.431, 13.819], [-6.404, -7.393, 13.778], [-2.534, -4.338, 13.701], [-4.898, -1.11, 13.729], [-6.157, -9.614, 14.628], [-2.289, -6.531, 14.666], [-4.627, -3.456, 14.577], [-0.819, -0.413, 14.55], [-4.095, -7.953, 14.908], [-6.413, -4.913, 14.886], [-2.635, -1.898, 14.699], [-7.955, -11.057, 14.871], [-5.491, -11.529, 15.741], [-7.749, -8.409, 15.799], [-3.952, -5.364, 15.676], [-6.277, -2.292, 15.678], [-3.404, -9.865, 15.996], [-5.747, -6.817, 15.982], [-1.924, -3.736, 15.919], [-4.205, -0.677, 15.925], [-5.476, -9.085, 16.821], [-1.655, -5.95, 16.816], [-3.967, -2.902, 16.757], [-3.195, -12.153, 16.766], [-3.573, -7.507, 17.24], [-5.86, -4.443, 17.195], [-2.041, -1.364, 17.107], [-7.427, -10.602, 17.221], [-5.374, -11.449, 18.034], [-7.697, -8.391, 18.081], [-3.796, -5.247, 17.992], [-6.134, -2.195, 17.99], [-3.572, -10.008, 18.275], [-5.911, -6.938, 18.244], [-2.015, -3.798, 18.211], [-4.344, -0.742, 18.222], [-6.044, -9.557, 19.17], [-2.185, -6.459, 19.16], [-4.469, -3.339, 19.132], [-0.679, -0.315, 19.135], [-4.264, -8.109, 19.381], [-6.55, -4.999, 19.318], [-2.67, -1.876, 19.295], [-8.112, -11.186, 19.411], [-6.055, -12.009, 20.218], [-8.359, -8.946, 20.233], [-4.505, -5.853, 20.151], [-6.814, -2.772, 20.177], [-4.127, -10.476, 20.649], [-6.417, -7.411, 20.611], [-2.575, -4.318, 20.56], [-4.922, -1.198, 20.585], [-6.215, -9.652, 21.444], [-2.318, -6.578, 21.423], [-4.668, -3.492, 21.394], [-0.814, -0.398, 21.47], [-4.126, -8.015, 21.663], [-6.478, -4.971, 21.587], [-2.642, -1.912, 21.593], [-8.02, -11.105, 21.718], [-5.536, -11.515, 22.57], [-7.797, -8.438, 22.579], [-3.938, -5.39, 22.478], [-6.23, -2.292, 22.55], [-3.46, -9.902, 22.874], [-5.775, -6.822, 22.827], [-1.89, -3.752, 22.796], [-4.285, -0.722, 22.83]]}}, {"contact_face": "(001)", "contact_strains_percent": [6.9, -1.3], "area_angstrom2": 56.9, "formula": "C54Co57Si90", "electron_barrier_eV": 0.46, "hole_barrier_eV": 1.76, "interface_energy_J_per_m2": 1.95, "rough_electron_barriers_at_the_semiconductors_upper_and_lower_faces_from_the_field_in_its_middle_eV": [0.41, 0.51], "k_mesh": [4, 4, 1], "largest_force_eV_per_angstrom": 0.062, "relaxation_settled": true, "thickest_mixed_layer_angstrom": 0.0, "contact_atoms": 87, "contact_atoms_over_3.6_angstrom_from_the_semiconductors": 61, "structure_from_the_learned_potential": {"lattice_angstrom": [[6.157, 0.0, 0.0], [0.0, 9.236, 0.0], [1.815, -2.211, 38.125]], "species": ["Co", "Co", "Co", "Co", "Co", "Co", "Si", "Si", "Si", "Co", "Co", "Si", "Si", "Co", "Co", "Co", "Co", "Si", "Si", "Si", "Si", "Si", "Si", "Si", "C", "C", "C", "C", "C", "C", "Si", "Si", "Si", "Si", "Si", "Si", "C", "C", "C", "C", "C", "C", "Si", "Si", "Si", "Si", "Si", "Si", "C", "C", "C", "C", "C", "C", "Si", "Si", "Si", "Si", "Si", "Si", "C", "C", "C", "C", "C", "C", "Si", "Si", "Si", "Si", "Si", "Si", "C", "C", "C", "C", "C", "C", "Si", "Si", "Si", "Si", "Si", "Si", "C", "C", "C", "C", "C", "C", "Si", "Si", "Si", "Si", "Si", "Si", "C", "C", "C", "C", "C", "C", "Si", "Si", "Si", "Si", "Si", "Si", "C", "C", "C", "C", "C", "C", "Si", "Si", "Si", "Si", "Si", "Si", "C", "C", "C", "C", "C", "C", "Si", "Si", "Si", "Si", "Si", "Si", "Co", "Co", "Co", "Si", "Co", "Si", "Co", "Si", "Co", "Co", "Co", "Co", "Si", "Si", "Si", "Co", "Co", "Co", "Co", "Co", "Co", "Si", "Si", "Si", "Co", "Co", "Co", "Co", "Co", "Co", "Si", "Si", "Si", "Co", "Co", "Co", "Co", "Co", "Co", "Si", "Si", "Si", "Co", "Co", "Co", "Co", "Co", "Co", "Si", "Si", "Si", "Co", "Co", "Co", "Co", "Co", "Co", "Si", "Si", "Si", "Co", "Co", "Co", "Co", "Co", "Co", "Si", "Si", "Si"], "cartesian_positions_angstrom": [[3.719, 5.354, -14.587], [5.819, 2.344, -14.546], [1.677, 8.394, -14.463], [5.781, 6.873, -14.341], [1.668, 3.952, -14.205], [3.818, 0.79, -14.084], [5.969, 0.047, -13.364], [1.689, 6.23, -13.432], [3.718, 2.992, -13.357], [1.63, 1.5, -12.932], [5.359, 4.476, -12.83], [4.444, 6.5, -12.656], [1.011, 3.495, -12.212], [5.476, 1.849, -12.152], [2.942, 4.801, -12.127], [0.233, 7.5, -12.112], [2.84, 7.828, -12.088], [3.402, 0.722, -11.921], [1.317, 1.512, -10.491], [4.514, 4.626, -10.484], [4.675, 7.722, -10.47], [1.511, 7.706, -10.321], [1.798, 4.652, -10.256], [4.75, 1.541, -10.166], [4.63, 6.161, -9.328], [1.534, 3.06, -9.299], [1.507, 0.027, -9.268], [4.602, 3.135, -9.254], [1.542, 6.167, -9.225], [4.637, 9.197, -9.214], [6.142, 6.157, -8.185], [0.003, 3.103, -8.177], [3.11, 6.168, -8.178], [3.066, 0.005, -8.186], [3.069, 3.075, -8.171], [0.006, 9.226, -8.138], [3.075, 4.622, -7.089], [3.077, 7.703, -7.089], [6.155, 1.554, -7.084], [0.0, 4.627, -7.085], [3.079, 1.539, -7.088], [0.002, 7.684, -7.073], [1.54, 4.626, -5.99], [4.616, 4.617, -5.991], [1.54, 1.544, -5.99], [4.617, 1.544, -5.99], [4.616, 7.699, -5.988], [1.542, 7.69, -5.988], [1.54, 3.083, -4.903], [1.54, 6.158, -4.897], [1.539, 0.0, -4.904], [4.617, 3.08, -4.9], [4.615, 6.157, -4.903], [4.618, 0.004, -4.902], [3.079, 0.0, -3.81], [3.079, 3.079, -3.81], [3.079, 6.157, -3.81], [6.157, 0.0, -3.81], [6.157, 3.079, -3.81], [6.157, 6.157, -3.81], [3.079, 1.539, -2.721], [3.079, 4.618, -2.721], [3.079, 7.696, -2.721], [6.157, 1.539, -2.721], [6.157, 4.618, -2.721], [6.157, 7.696, -2.721], [4.618, 7.696, -1.633], [4.618, 1.539, -1.633], [4.618, 4.618, -1.633], [1.539, 7.696, -1.633], [1.539, 1.539, -1.633], [1.539, 4.618, -1.633], [4.618, 0.0, -0.544], [4.618, 3.079, -0.544], [4.618, 6.157, -0.544], [1.539, 0.0, -0.544], [1.539, 3.079, -0.544], [1.539, 6.157, -0.544], [0.0, 6.157, 0.544], [0.0, 0.0, 0.544], [0.0, 3.079, 0.544], [3.079, 6.157, 0.544], [3.079, 0.0, 0.544], [3.079, 3.079, 0.544], [0.0, 7.696, 1.633], [0.0, 1.539, 1.633], [0.0, 4.618, 1.633], [3.079, 7.696, 1.633], [3.079, 1.539, 1.633], [3.079, 4.618, 1.633], [1.539, 4.618, 2.721], [1.539, 7.696, 2.721], [1.539, 1.539, 2.721], [4.618, 4.618, 2.721], [4.618, 7.696, 2.721], [4.618, 1.539, 2.721], [1.539, 6.157, 3.81], [1.539, 0.0, 3.81], [1.539, 3.079, 3.81], [4.618, 6.157, 3.81], [4.618, 0.0, 3.81], [4.618, 3.079, 3.81], [3.078, 3.084, 4.896], [3.076, 6.147, 4.896], [3.077, -0.002, 4.897], [6.159, 3.09, 4.9], [6.159, 6.151, 4.903], [6.16, -0.01, 4.898], [0.01, 1.542, 5.969], [3.054, 7.68, 5.982], [3.093, 1.551, 5.977], [0.005, 7.677, 6.004], [3.081, 4.616, 6.006], [6.152, 4.63, 6.02], [4.59, 7.684, 7.046], [1.546, 1.52, 7.04], [4.644, 1.563, 7.056], [1.547, 4.622, 7.102], [1.546, 7.67, 7.114], [4.606, 4.625, 7.125], [4.603, 0.012, 8.061], [1.556, 3.046, 8.119], [1.57, 0.004, 8.161], [4.529, 6.173, 8.186], [4.684, 3.085, 8.23], [1.514, 6.136, 8.292], [6.134, 9.103, 9.093], [3.072, 2.873, 9.204], [3.138, 0.065, 9.287], [6.014, 6.278, 9.307], [0.117, 3.082, 9.373], [3.11, 6.448, 9.457], [1.592, 4.858, 10.172], [5.55, 7.898, 10.786], [3.556, 1.562, 10.933], [5.704, 1.011, 11.169], [3.121, 8.064, 11.177], [3.512, 3.919, 11.265], [1.241, 2.453, 11.302], [1.241, 6.854, 11.356], [5.396, 5.343, 11.379], [2.897, 5.732, 12.31], [5.182, 2.908, 12.34], [0.865, 8.824, 12.381], [0.869, 4.286, 12.535], [4.654, 7.08, 12.732], [2.563, 0.854, 12.709], [4.724, 0.221, 13.141], [2.775, 3.208, 13.297], [0.648, 6.39, 13.446], [4.783, 4.902, 13.844], [0.692, 1.747, 13.772], [2.74, 7.916, 13.803], [0.696, 8.748, 14.595], [2.703, 5.603, 14.577], [4.797, 2.558, 14.534], [5.017, 7.365, 14.89], [0.858, 4.173, 14.805], [2.966, 1.142, 14.866], [1.256, 6.884, 15.753], [3.252, 3.716, 15.698], [5.311, 0.68, 15.687], [5.57, 5.458, 15.986], [1.406, 2.316, 15.964], [3.465, 8.5, 16.015], [1.427, 0.074, 16.751], [3.492, 6.203, 16.725], [5.525, 3.145, 16.708], [5.532, 7.773, 17.264], [1.433, 4.695, 17.185], [3.488, 1.598, 17.241], [1.417, 6.957, 17.998], [3.491, 3.898, 17.942], [5.548, 0.826, 17.953], [5.321, 5.306, 18.237], [1.228, 2.217, 18.225], [3.264, 8.347, 18.26], [0.89, 8.847, 19.138], [2.937, 5.758, 19.12], [5.022, 2.715, 19.106], [4.784, 7.166, 19.432], [0.725, 4.13, 19.318], [2.737, 1.007, 19.38], [0.684, 6.38, 20.152], [2.742, 3.294, 20.097], [4.794, 0.226, 20.127], [4.792, 4.869, 20.63], [0.7, 1.756, 20.62], [2.748, 7.919, 20.661], [0.69, 8.721, 21.39], [2.735, 5.657, 21.388], [4.799, 2.542, 21.336], [4.997, 7.291, 21.698], [0.836, 4.181, 21.561], [2.942, 1.132, 21.629], [1.242, 6.865, 22.553], [3.316, 3.778, 22.456], [5.338, 0.693, 22.517], [5.533, 5.428, 22.894], [1.43, 2.363, 22.824], [3.494, 8.5, 22.857]]}, "structure_relaxed_in_r2scan": {"lattice_angstrom": [[6.157, 0.0, 0.0], [0.0, 9.236, 0.0], [1.783, -2.157, 38.215]], "species": ["Co", "Co", "Co", "Co", "Co", "Co", "Si", "Si", "Si", "Co", "Co", "Si", "Si", "Co", "Co", "Co", "Co", "Si", "Si", "Si", "Si", "Si", "Si", "Si", "C", "C", "C", "C", "C", "C", "Si", "Si", "Si", "Si", "Si", "Si", "C", "C", "C", "C", "C", "C", "Si", "Si", "Si", "Si", "Si", "Si", "C", "C", "C", "C", "C", "C", "Si", "Si", "Si", "Si", "Si", "Si", "C", "C", "C", "C", "C", "C", "Si", "Si", "Si", "Si", "Si", "Si", "C", "C", "C", "C", "C", "C", "Si", "Si", "Si", "Si", "Si", "Si", "C", "C", "C", "C", "C", "C", "Si", "Si", "Si", "Si", "Si", "Si", "C", "C", "C", "C", "C", "C", "Si", "Si", "Si", "Si", "Si", "Si", "C", "C", "C", "C", "C", "C", "Si", "Si", "Si", "Si", "Si", "Si", "C", "C", "C", "C", "C", "C", "Si", "Si", "Si", "Si", "Si", "Si", "Co", "Co", "Co", "Si", "Co", "Si", "Co", "Si", "Co", "Co", "Co", "Co", "Si", "Si", "Si", "Co", "Co", "Co", "Co", "Co", "Co", "Si", "Si", "Si", "Co", "Co", "Co", "Co", "Co", "Co", "Si", "Si", "Si", "Co", "Co", "Co", "Co", "Co", "Co", "Si", "Si", "Si", "Co", "Co", "Co", "Co", "Co", "Co", "Si", "Si", "Si", "Co", "Co", "Co", "Co", "Co", "Co", "Si", "Si", "Si", "Co", "Co", "Co", "Co", "Co", "Co", "Si", "Si", "Si"], "cartesian_positions_angstrom": [[3.736, 5.269, -14.653], [5.815, 2.305, -14.568], [1.716, 8.38, -14.478], [5.815, 6.822, -14.355], [1.69, 3.898, -14.239], [3.814, 0.741, -14.126], [5.98, -0.029, -13.349], [1.752, 6.222, -13.461], [3.719, 2.976, -13.366], [1.646, 1.45, -12.89], [5.345, 4.472, -12.817], [4.399, 6.521, -12.673], [1.001, 3.486, -12.224], [5.455, 1.824, -12.215], [2.933, 4.783, -12.161], [0.221, 7.416, -12.125], [2.792, 7.862, -12.118], [3.467, 0.708, -11.919], [1.29, 1.517, -10.457], [4.512, 4.63, -10.471], [4.65, 7.723, -10.478], [1.495, 7.704, -10.338], [1.792, 4.634, -10.265], [4.832, 1.553, -10.161], [4.618, 6.168, -9.322], [1.539, 3.056, -9.283], [1.51, 0.015, -9.27], [4.61, 3.138, -9.249], [1.535, 6.164, -9.242], [4.638, 9.203, -9.222], [6.136, 6.156, -8.193], [0.007, 3.109, -8.167], [3.099, 6.167, -8.182], [3.069, 0.006, -8.19], [3.075, 3.068, -8.168], [0.006, 9.221, -8.137], [3.074, 4.62, -7.088], [3.074, 7.702, -7.089], [6.155, 1.552, -7.083], [-0.002, 4.631, -7.079], [3.082, 1.536, -7.082], [0.002, 7.681, -7.071], [1.539, 4.627, -5.991], [4.613, 4.618, -5.992], [1.539, 1.544, -5.991], [4.619, 1.542, -5.989], [4.615, 7.698, -5.992], [1.54, 7.689, -5.989], [1.54, 3.083, -4.902], [1.541, 6.158, -4.895], [1.539, 0.0, -4.904], [4.617, 3.08, -4.9], [4.614, 6.158, -4.902], [4.618, 0.001, -4.9], [3.079, 0.0, -3.81], [3.079, 3.079, -3.81], [3.079, 6.157, -3.81], [6.157, 0.0, -3.81], [6.157, 3.079, -3.81], [6.157, 6.157, -3.81], [3.079, 1.539, -2.721], [3.079, 4.618, -2.721], [3.079, 7.696, -2.721], [6.157, 1.539, -2.721], [6.157, 4.618, -2.721], [6.157, 7.696, -2.721], [4.618, 7.696, -1.633], [4.618, 1.539, -1.633], [4.618, 4.618, -1.633], [1.539, 7.696, -1.633], [1.539, 1.539, -1.633], [1.539, 4.618, -1.633], [4.618, 0.0, -0.544], [4.618, 3.079, -0.544], [4.618, 6.157, -0.544], [1.539, 0.0, -0.544], [1.539, 3.079, -0.544], [1.539, 6.157, -0.544], [0.0, 6.157, 0.544], [0.0, 0.0, 0.544], [0.0, 3.079, 0.544], [3.079, 6.157, 0.544], [3.079, 0.0, 0.544], [3.079, 3.079, 0.544], [0.0, 7.696, 1.633], [0.0, 1.539, 1.633], [0.0, 4.618, 1.633], [3.079, 7.696, 1.633], [3.079, 1.539, 1.633], [3.079, 4.618, 1.633], [1.539, 4.618, 2.721], [1.539, 7.696, 2.721], [1.539, 1.539, 2.721], [4.618, 4.618, 2.721], [4.618, 7.696, 2.721], [4.618, 1.539, 2.721], [1.539, 6.157, 3.81], [1.539, 0.0, 3.81], [1.539, 3.079, 3.81], [4.618, 6.157, 3.81], [4.618, 0.0, 3.81], [4.618, 3.079, 3.81], [3.079, 3.086, 4.895], [3.078, 6.149, 4.897], [3.08, -0.002, 4.896], [6.159, 3.091, 4.901], [6.16, 6.153, 4.905], [6.158, -0.009, 4.897], [0.011, 1.539, 5.96], [3.057, 7.683, 5.983], [3.1, 1.547, 5.966], [0.007, 7.68, 6.006], [3.085, 4.619, 5.999], [6.155, 4.632, 6.015], [4.593, 7.692, 7.051], [1.554, 1.516, 7.021], [4.646, 1.566, 7.054], [1.553, 4.623, 7.093], [1.548, 7.677, 7.118], [4.608, 4.63, 7.121], [4.605, 0.018, 8.066], [1.574, 3.035, 8.076], [1.58, 0.014, 8.159], [4.531, 6.18, 8.189], [4.689, 3.091, 8.222], [1.514, 6.136, 8.277], [6.144, 9.14, 9.099], [3.07, 2.884, 9.204], [3.145, 0.086, 9.291], [6.022, 6.276, 9.306], [0.148, 3.093, 9.322], [3.095, 6.452, 9.462], [1.568, 4.858, 10.209], [5.544, 7.93, 10.777], [3.558, 1.574, 10.956], [5.705, 1.035, 11.192], [3.116, 8.093, 11.189], [3.518, 3.926, 11.267], [1.268, 2.444, 11.277], [1.245, 6.877, 11.35], [5.391, 5.405, 11.389], [2.888, 5.734, 12.306], [5.194, 2.931, 12.376], [0.875, 8.839, 12.382], [0.875, 4.312, 12.491], [4.641, 7.096, 12.735], [2.575, 0.858, 12.733], [4.729, 0.233, 13.194], [2.768, 3.211, 13.319], [0.639, 6.414, 13.463], [4.753, 4.923, 13.852], [0.684, 1.752, 13.768], [2.734, 7.914, 13.831], [0.682, 8.735, 14.605], [2.666, 5.584, 14.574], [4.787, 2.574, 14.574], [5.005, 7.381, 14.915], [0.823, 4.176, 14.797], [2.946, 1.16, 14.905], [1.231, 6.862, 15.764], [3.229, 3.721, 15.713], [5.311, 0.69, 15.691], [5.558, 5.469, 16.012], [1.398, 2.343, 16.006], [3.468, 8.518, 16.05], [1.414, 0.074, 16.782], [3.474, 6.202, 16.752], [5.511, 3.155, 16.753], [5.513, 7.782, 17.296], [1.414, 4.686, 17.202], [3.475, 1.596, 17.279], [1.402, 6.961, 18.024], [3.483, 3.902, 17.972], [5.546, 0.842, 17.976], [5.311, 5.304, 18.273], [1.213, 2.22, 18.273], [3.235, 8.337, 18.299], [0.884, 8.86, 19.164], [2.914, 5.752, 19.15], [5.019, 2.722, 19.145], [4.746, 7.145, 19.477], [0.707, 4.13, 19.375], [2.712, 0.996, 19.436], [0.667, 6.401, 20.202], [2.731, 3.289, 20.151], [4.779, 0.214, 20.165], [4.788, 4.858, 20.658], [0.677, 1.749, 20.673], [2.721, 7.924, 20.7], [0.649, 8.68, 21.423], [2.729, 5.663, 21.436], [4.755, 2.507, 21.373], [4.96, 7.293, 21.75], [0.861, 4.214, 21.626], [2.926, 1.124, 21.691], [1.218, 6.838, 22.615], [3.303, 3.78, 22.504], [5.316, 0.658, 22.57], [5.505, 5.416, 22.925], [1.431, 2.38, 22.884], [3.466, 8.507, 22.937]]}}], "notes_on_the_results": {"notes": ["the search could add or remove atoms at the chemical potentials given, as if from a reservoir, and the interface energy includes what that gained; had the two crystals been their only source, with pure elements left over, the same cells would give 2.35 J/m², or less if those elements reacted in turn", "the learned potential has no spin; in r²SCAN the moments were started parallel, and some may have turned over; no other start was tried, though another order may lie lower, and the real crystal may be antiferromagnetic or nonmagnetic"]}, "run_times": ["structure search with the learned potential PET-MAD, 2 runs (201 to 268 atoms): 1,171 to 1,496 s each on 16 vCPUs (AMD EPYC).", "r²SCAN relaxation in our DFT code, 2 runs (201 to 268 atoms): 387 to 1,346 s each on 16 vCPUs (AMD EPYC).", "r²SCAN single point in our DFT code (268 atoms): 1,316 s on 60 vCPUs (AMD EPYC).", "r²SCAN single point in our DFT code (201 atoms): 505 s on 16 vCPUs (AMD EPYC).", "r²SCAN relaxation of the bulk contact, strained and unstrained, in our DFT code, 2 runs (12 atoms): 330 to 337 s each on 4 vCPUs (AMD EPYC)."]}